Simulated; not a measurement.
{"material": "amorphous Zr₀.₆Zn₀.₄O₁.₆ on 4H-SiC", "family": "amorphous insulators on GaN and silicon carbide", "design": {"channel": "4H-SiC", "host": "Zr", "guest": "Zn", "share": 0.4, "nitrogen": 0}, "what": "one periodic stack of amorphous Zr₀.₆Zn₀.₄O₁.₆ and 4H-SiC(0001), with two interfaces", "formula": "Zn16Zr24C120H24O76Si120", "method": "Quenched from the melt with the learned potential PET-MAD, and partly relaxed in r²SCAN with the channel's inner planes held. The barriers use this stack's line-up, HSE06 edges for the channel, and dielectric-dependent PBE0 edges for the vibrating glass. The channel is two mirrored halves, whose backs are capped with hydrogen and face each other across a gap.", "check_against_measurements": {"summary": "Barriers for holes were compared with 18 photoemission values from three groups, mostly of simple oxides on GaN. A change of insulator within one group's values was 0.63 eV off, against 1.03 eV for predicting no change, but among the metal oxides alone it was hardly better than predicting no change. Barriers for electrons failed the same check (1.6 eV off, no better than no change), and oxynitrides, the interface's own dipole and the other properties are unchecked.", "properties": {"barrier for holes": {"bar": "missed, with an error in a change of 0.63 eV, where 0.5 was allowed and predicting no change gives 1.03", "least_change_taken_as_resolved": "0.65 eV"}}, "failed": {"barrier for electrons": "an error in a change of 1.63 eV, against a bar of 0.50 and 1.60 for predicting no change"}}, "known_limit": "Against 12 measured cases on GaN and SiC, ten of this method's conduction edges were within about 0.8 eV, as often high as low. MgO's was about 3 eV too low, and that of an oxide of Al and Ti 1.5 eV too high. So a change in the barrier for electrons between insulators was no better than predicting none.", "caveats": ["By our own rule, a cell is partly crystallised if its cations' strongest Bragg peak is over half a perfect crystal's. Glassy ones have 0.15 to 0.4 of it, and some lie between.", "The hybrid's gaps of these glasses can miss those of real films by about 2 eV either way. Silica's is 9.9 eV against a measured 8.9 (Afanas'ev and Stesmans, 2000), and MgO's barriers on GaN are 2.3 eV for holes and 0.1 for electrons, against a measured 1.2 and 2.8 (Supardan and colleagues, 2019)."], "quench_ps": 14.1, "partly_crystallised": false, "strongest_bragg_peak_of_the_cations": 0.241, "barriers_ev": {"electrons": 0.383, "holes": 1.766}, "r2scan_gap_at_one_k_point_ev": 2.69, "largest_force_left_ev_angstrom": 0.083, "structure_from_learned_potential": {"lattice_angstrom": [[9.228, 5.328, 0.0], [-9.228, 5.328, 0.0], [0.0, 0.0, 44.305]], "sites_fractional": [["Si", 0.0002, 0.4974, 0.6162], ["Si", 0.167, 0.8355, 0.6199], ["Si", 0.003, 0.0024, 0.6197], ["Si", 0.1649, 0.3344, 0.6191], ["Si", 0.3332, 0.6689, 0.6185], ["Si", 0.3373, 0.1701, 0.6193], ["Si", 0.5039, 0.504, 0.6203], ["Si", 0.6689, 0.8378, 0.6181], ["Si", 0.5025, 0.0061, 0.6188], ["Si", 0.6692, 0.3369, 0.6198], ["Si", 0.8354, 0.6693, 0.6197], ["Si", 0.836, 0.1691, 0.6182], ["C", 0.167, 0.6692, 0.6045], ["C", 0.3337, 0.0016, 0.6052], ["C", 0.1691, 0.168, 0.6053], ["C", 0.3353, 0.5024, 0.6054], ["C", 0.5006, 0.8368, 0.6049], ["C", 0.5026, 0.3362, 0.6052], ["C", 0.6691, 0.6696, 0.6051], ["C", 0.8371, 0.0025, 0.6047], ["C", 0.6687, 0.1704, 0.6047], ["C", 0.8338, 0.5023, 0.6049], ["C", 0.0014, 0.8353, 0.6053], ["C", 0.0007, 0.3327, 0.6029], ["Si", 0.1669, 0.6675, 0.5617], ["Si", 0.3331, 0.0002, 0.5621], ["Si", 0.167, 0.1667, 0.5622], ["Si", 0.3338, 0.5003, 0.5623], ["Si", 0.5, 0.8339, 0.5619], ["Si", 0.5003, 0.3337, 0.5623], ["Si", 0.667, 0.6669, 0.5622], ["Si", 0.8344, 0.0004, 0.5619], ["Si", 0.6669, 0.1675, 0.5619], ["Si", 0.8327, 0.5003, 0.5619], ["Si", 0.0001, 0.8336, 0.5622], ["Si", 0.0002, 0.3329, 0.5611], ["C", 0.1667, 0.5, 0.5476], ["C", 0.3333, 0.8333, 0.5476], ["C", 0.1667, 1.0, 0.5476], ["C", 0.3333, 0.3333, 0.5476], ["C", 0.5, 0.6667, 0.5476], ["C", 0.5, 0.1667, 0.5476], ["C", 0.6667, 0.5, 0.5476], ["C", 0.8333, 0.8333, 0.5476], ["C", 0.6667, 1.0, 0.5476], ["C", 0.8333, 0.3333, 0.5476], ["C", 0.0, 0.6667, 0.5476], ["C", 0.0, 0.1667, 0.5476], ["Si", 0.1667, 0.5, 0.5049], ["Si", 0.3333, 0.8333, 0.5049], ["Si", 0.1667, 1.0, 0.5049], ["Si", 0.3333, 0.3333, 0.5049], ["Si", 0.5, 0.6667, 0.5049], ["Si", 0.5, 0.1667, 0.5049], ["Si", 0.6667, 0.5, 0.5049], ["Si", 0.8333, 0.8333, 0.5049], ["Si", 0.6667, 1.0, 0.5049], ["Si", 0.8333, 0.3333, 0.5049], ["Si", 0.0, 0.6667, 0.5049], ["Si", 0.0, 0.1667, 0.5049], ["C", 0.1667, 0.6667, 0.4906], ["C", 0.3333, 0.0, 0.4906], ["C", 0.1667, 0.1667, 0.4906], ["C", 0.3333, 0.5, 0.4906], ["C", 0.5, 0.8333, 0.4906], ["C", 0.5, 0.3333, 0.4906], ["C", 0.6667, 0.6667, 0.4906], ["C", 0.8333, 0.0, 0.4906], ["C", 0.6667, 0.1667, 0.4906], ["C", 0.8333, 0.5, 0.4906], ["C", 0.0, 0.8333, 0.4906], ["C", 0.0, 0.3333, 0.4906], ["Si", 0.1667, 0.6667, 0.448], ["Si", 0.3333, 0.0, 0.448], ["Si", 0.1667, 0.1667, 0.448], ["Si", 0.3333, 0.5, 0.448], ["Si", 0.5, 0.8333, 0.448], ["Si", 0.5, 0.3333, 0.448], ["Si", 0.6667, 0.6667, 0.448], ["Si", 0.8333, 0.0, 0.448], ["Si", 0.6667, 0.1667, 0.448], ["Si", 0.8333, 0.5, 0.448], ["Si", 0.0, 0.8333, 0.448], ["Si", 0.0, 0.3333, 0.448], ["C", 1.0, 0.5, 0.434], ["C", 0.1667, 0.8333, 0.434], ["C", 0.0, 0.0, 0.434], ["C", 0.1667, 0.3333, 0.434], ["C", 0.3333, 0.6667, 0.434], ["C", 0.3333, 0.1667, 0.434], ["C", 0.5, 0.5, 0.434], ["C", 0.6667, 0.8333, 0.434], ["C", 0.5, 1.0, 0.434], ["C", 0.6667, 0.3333, 0.434], ["C", 0.8333, 0.6667, 0.434], ["C", 0.8333, 0.1667, 0.434], ["Si", 1.0, 0.5, 0.3912], ["Si", 0.1667, 0.8333, 0.3912], ["Si", 0.0, 0.0, 0.3912], ["Si", 0.1667, 0.3333, 0.3912], ["Si", 0.3333, 0.6667, 0.3912], ["Si", 0.3333, 0.1667, 0.3912], ["Si", 0.5, 0.5, 0.3912], ["Si", 0.6667, 0.8333, 0.3912], ["Si", 0.5, 1.0, 0.3912], ["Si", 0.6667, 0.3333, 0.3912], ["Si", 0.8333, 0.6667, 0.3912], ["Si", 0.8333, 0.1667, 0.3912], ["C", 0.1667, 0.6667, 0.377], ["C", 0.3333, 0.0, 0.377], ["C", 0.1667, 0.1667, 0.377], ["C", 0.3333, 0.5, 0.377], ["C", 0.5, 0.8333, 0.377], ["C", 0.5, 0.3333, 0.377], ["C", 0.6667, 0.6667, 0.377], ["C", 0.8333, 0.0, 0.377], ["C", 0.6667, 0.1667, 0.377], ["C", 0.8333, 0.5, 0.377], ["C", 0.0, 0.8333, 0.377], ["C", 0.0, 0.3333, 0.377], ["H", 0.1667, 0.6667, 0.3528], ["H", 0.3333, 0.0, 0.3528], ["H", 0.1667, 0.1667, 0.3528], ["H", 0.3333, 0.5, 0.3528], ["H", 0.5, 0.8333, 0.3528], ["H", 0.5, 0.3333, 0.3528], ["H", 0.6667, 0.6667, 0.3528], ["H", 0.8333, 0.0, 0.3528], ["H", 0.6667, 0.1667, 0.3528], ["H", 0.8333, 0.5, 0.3528], ["H", 0.0, 0.8333, 0.3528], ["H", 0.0, 0.3333, 0.3528], ["Si", 0.9997, 0.5068, 0.9995], ["Si", 0.1654, 0.8362, 0.9994], ["Si", 0.0005, 0.0064, 0.0001], ["Si", 0.1699, 0.3384, 1.0], ["Si", 0.3318, 0.6708, 0.9986], ["Si", 0.3339, 0.1725, 0.0002], ["Si", 0.5004, 0.505, 0.0002], ["Si", 0.6649, 0.8389, 0.0005], ["Si", 0.5, 0.004, 0.0003], ["Si", 0.6674, 0.3381, 1.0], ["Si", 0.8321, 0.6727, 0.9994], ["Si", 0.8328, 0.1729, 0.0], ["C", 0.166, 0.6706, 0.014], ["C", 0.3329, 0.004, 0.0134], ["C", 0.1675, 0.171, 0.0143], ["C", 0.3341, 0.5046, 0.0139], ["C", 0.4985, 0.8371, 0.0141], ["C", 0.5007, 0.3379, 0.014], ["C", 0.6659, 0.6716, 0.014], ["C", 0.8331, 0.0056, 0.0139], ["C", 0.6665, 0.1705, 0.0143], ["C", 0.833, 0.5053, 0.0139], ["C", 0.9998, 0.8382, 0.0137], ["C", 0.0012, 0.3385, 0.0132], ["Si", 0.1665, 0.6672, 0.0565], ["Si", 0.3331, 0.0005, 0.0566], ["Si", 0.1669, 0.1673, 0.0569], ["Si", 0.3334, 0.5009, 0.0566], ["Si", 0.4995, 0.8338, 0.0567], ["Si", 0.5002, 0.3341, 0.0568], ["Si", 0.6665, 0.6674, 0.0568], ["Si", 0.8333, 0.001, 0.0568], ["Si", 0.6667, 0.1672, 0.0569], ["Si", 0.8334, 0.5012, 0.0566], ["Si", 1.0, 0.834, 0.0566], ["Si", 0.0003, 0.3343, 0.0565], ["C", 0.1667, 0.5, 0.0709], ["C", 0.3333, 0.8333, 0.0709], ["C", 0.1667, 1.0, 0.0709], ["C", 0.3333, 0.3333, 0.0709], ["C", 0.5, 0.6667, 0.0709], ["C", 0.5, 0.1667, 0.0709], ["C", 0.6667, 0.5, 0.0709], ["C", 0.8333, 0.8333, 0.0709], ["C", 0.6667, 1.0, 0.0709], ["C", 0.8333, 0.3333, 0.0709], ["C", 0.0, 0.6667, 0.0709], ["C", 0.0, 0.1667, 0.0709], ["Si", 0.1667, 0.5, 0.1137], ["Si", 0.3333, 0.8333, 0.1137], ["Si", 0.1667, 1.0, 0.1137], ["Si", 0.3333, 0.3333, 0.1137], ["Si", 0.5, 0.6667, 0.1137], ["Si", 0.5, 0.1667, 0.1137], ["Si", 0.6667, 0.5, 0.1137], ["Si", 0.8333, 0.8333, 0.1137], ["Si", 0.6667, 1.0, 0.1137], ["Si", 0.8333, 0.3333, 0.1137], ["Si", 0.0, 0.6667, 0.1137], ["Si", 0.0, 0.1667, 0.1137], ["C", 0.1667, 0.6667, 0.1279], ["C", 0.3333, 0.0, 0.1279], ["C", 0.1667, 0.1667, 0.1279], ["C", 0.3333, 0.5, 0.1279], ["C", 0.5, 0.8333, 0.1279], ["C", 0.5, 0.3333, 0.1279], ["C", 0.6667, 0.6667, 0.1279], ["C", 0.8333, 0.0, 0.1279], ["C", 0.6667, 0.1667, 0.1279], ["C", 0.8333, 0.5, 0.1279], ["C", 0.0, 0.8333, 0.1279], ["C", 0.0, 0.3333, 0.1279], ["Si", 0.1667, 0.6667, 0.1705], ["Si", 0.3333, 0.0, 0.1705], ["Si", 0.1667, 0.1667, 0.1705], ["Si", 0.3333, 0.5, 0.1705], ["Si", 0.5, 0.8333, 0.1705], ["Si", 0.5, 0.3333, 0.1705], ["Si", 0.6667, 0.6667, 0.1705], ["Si", 0.8333, 0.0, 0.1705], ["Si", 0.6667, 0.1667, 0.1705], ["Si", 0.8333, 0.5, 0.1705], ["Si", 0.0, 0.8333, 0.1705], ["Si", 0.0, 0.3333, 0.1705], ["C", 1.0, 0.5, 0.1846], ["C", 0.1667, 0.8333, 0.1846], ["C", 0.0, 0.0, 0.1846], ["C", 0.1667, 0.3333, 0.1846], ["C", 0.3333, 0.6667, 0.1846], ["C", 0.3333, 0.1667, 0.1846], ["C", 0.5, 0.5, 0.1846], ["C", 0.6667, 0.8333, 0.1846], ["C", 0.5, 1.0, 0.1846], ["C", 0.6667, 0.3333, 0.1846], ["C", 0.8333, 0.6667, 0.1846], ["C", 0.8333, 0.1667, 0.1846], ["Si", 1.0, 0.5, 0.2273], ["Si", 0.1667, 0.8333, 0.2273], ["Si", 0.0, 0.0, 0.2273], ["Si", 0.1667, 0.3333, 0.2273], ["Si", 0.3333, 0.6667, 0.2273], ["Si", 0.3333, 0.1667, 0.2273], ["Si", 0.5, 0.5, 0.2273], ["Si", 0.6667, 0.8333, 0.2273], ["Si", 0.5, 1.0, 0.2273], ["Si", 0.6667, 0.3333, 0.2273], ["Si", 0.8333, 0.6667, 0.2273], ["Si", 0.8333, 0.1667, 0.2273], ["C", 0.1667, 0.6667, 0.2416], ["C", 0.3333, 0.0, 0.2416], ["C", 0.1667, 0.1667, 0.2416], ["C", 0.3333, 0.5, 0.2416], ["C", 0.5, 0.8333, 0.2416], ["C", 0.5, 0.3333, 0.2416], ["C", 0.6667, 0.6667, 0.2416], ["C", 0.8333, 0.0, 0.2416], ["C", 0.6667, 0.1667, 0.2416], ["C", 0.8333, 0.5, 0.2416], ["C", 0.0, 0.8333, 0.2416], ["C", 0.0, 0.3333, 0.2416], ["H", 0.1667, 0.6667, 0.2657], ["H", 0.3333, 0.0, 0.2657], ["H", 0.1667, 0.1667, 0.2657], ["H", 0.3333, 0.5, 0.2657], ["H", 0.5, 0.8333, 0.2657], ["H", 0.5, 0.3333, 0.2657], ["H", 0.6667, 0.6667, 0.2657], ["H", 0.8333, 0.0, 0.2657], ["H", 0.6667, 0.1667, 0.2657], ["H", 0.8333, 0.5, 0.2657], ["H", 0.0, 0.8333, 0.2657], ["H", 0.0, 0.3333, 0.2657], ["Zn", 0.3351, 0.3789, 0.6757], ["Zr", 0.7454, 0.1455, 0.7571], ["Zr", 0.1681, 0.5047, 0.8769], ["O", 0.2368, 0.2396, 0.708], ["Zn", 0.187, 0.6849, 0.9392], ["O", 0.6886, 0.7108, 0.7077], ["Zr", 0.1932, 0.382, 0.7367], ["Zr", 0.6195, 0.3089, 0.8717], ["Zn", 0.8247, 0.8492, 0.6784], ["O", 0.4112, 0.7575, 0.7698], ["O", 0.0018, 0.0159, 0.963], ["O", 0.6213, 0.6438, 0.7746], ["O", 0.1559, 0.3307, 0.6554], ["O", 0.957, 0.7062, 0.8485], ["O", 0.817, 0.342, 0.8546], ["O", 0.3659, 0.6535, 0.8572], ["Zr", 0.1772, 0.0453, 0.6907], ["O", 0.0805, 0.2884, 0.8478], ["O", 0.5123, 0.8729, 0.8237], ["O", 0.3275, 0.6721, 0.9625], ["O", 0.7779, 0.4885, 0.9023], ["O", 0.0062, 0.995, 0.6576], ["O", 0.3439, 0.1688, 0.657], ["O", 0.5746, 0.3668, 0.7129], ["Zr", 0.7846, 0.6598, 0.8769], ["O", 0.16, 0.7318, 0.7793], ["Zr", 0.469, 0.0287, 0.812], ["O", 0.6904, 0.1859, 0.8053], ["Zr", 0.5747, 0.8076, 0.8637], ["O", 0.0177, 0.9537, 0.7211], ["O", 0.1114, 0.5348, 0.833], ["O", 0.3469, 0.0356, 0.7114], ["O", 0.1766, 0.3304, 0.9627], ["Zr", 0.145, 0.6483, 0.681], ["Zr", 0.332, 0.873, 0.7468], ["O", 0.1599, 0.8339, 0.9623], ["Zn", 0.1524, 0.3537, 0.8036], ["O", 0.8248, 0.3563, 0.7565], ["Zr", 0.747, 0.5512, 0.6967], ["O", 0.7834, 0.0104, 0.8504], ["O", 0.6271, 0.4725, 0.85], ["Zn", 0.003, 0.8508, 0.9422], ["O", 0.967, 0.8093, 0.901], ["Zn", 0.7001, 0.3678, 0.7887], ["O", 0.3277, 0.6817, 0.6561], ["O", 0.5237, 0.8937, 0.8983], ["O", 0.5151, 0.3546, 0.7863], ["Zn", 0.6621, 0.6799, 0.9416], ["O", 0.6601, 0.8438, 0.9633], ["O", 0.0927, 0.991, 0.848], ["Zn", 0.8212, 0.7043, 0.7755], ["Zn", 0.1279, 0.1576, 0.8677], ["Zn", 0.8916, 0.9138, 0.8316], ["O", 0.6505, 0.1851, 0.913], ["Zn", 0.1185, 0.8619, 0.8055], ["O", 0.706, 0.7384, 0.8412], ["Zr", 0.9676, 0.0384, 0.756], ["O", 0.2885, 0.9823, 0.9051], ["O", 0.0033, 0.487, 0.6529], ["O", 0.8323, 0.1784, 0.9622], ["O", 0.1439, 0.6641, 0.8963], ["O", 0.7478, 0.9457, 0.7503], ["Zn", 0.5339, 0.4544, 0.7482], ["O", 0.9598, 0.898, 0.7902], ["Zr", 0.6537, 0.9872, 0.9313], ["Zr", 0.5384, 0.1792, 0.689], ["O", 0.5072, 0.0173, 0.6562], ["Zr", 0.4376, 0.1183, 0.9311], ["O", 0.6462, 0.707, 0.8995], ["Zr", 0.3055, 0.6743, 0.8111], ["O", 0.4065, 0.5214, 0.7322], ["O", 0.3415, 0.1842, 0.9627], ["O", 0.6724, 0.335, 0.9632], ["Zr", 0.8319, 0.3813, 0.9312], ["O", 0.7059, 0.1775, 0.7087], ["O", 0.2631, 0.8536, 0.8348], ["O", 0.3526, 0.5099, 0.8082], ["O", 0.137, 0.471, 0.7035], ["O", 0.9926, 0.3504, 0.9108], ["O", 0.4737, 0.3009, 0.9076], ["O", 0.4783, 0.1493, 0.8466], ["O", 0.4557, 0.8274, 0.7151], ["Zr", 0.147, 0.8487, 0.8733], ["O", 0.8475, 0.6307, 0.7374], ["Zr", 0.0025, 0.181, 0.9326], ["O", 0.1231, 0.4668, 0.7689], ["Zn", 0.5455, 0.538, 0.8149], ["O", 0.1627, 0.8309, 0.6577], ["O", 0.9134, 0.4958, 0.7024], ["Zr", 0.9203, 0.3072, 0.6898], ["O", 0.8277, 0.6848, 0.9625], ["O", 0.5113, 0.5046, 0.6571], ["O", 0.5056, 0.0119, 0.9627], ["O", 0.9926, 0.5105, 0.9623], ["O", 0.5013, 0.5077, 0.9627], ["Zn", 0.93, 0.5302, 0.8317], ["Zr", 0.8593, 0.1971, 0.8323], ["O", 0.6705, 0.3386, 0.6575], ["Zr", 0.3504, 0.3713, 0.9301], ["O", 0.6698, 0.8497, 0.6549], ["Zn", 0.3296, 0.1972, 0.7789], ["O", 0.3101, 0.4885, 0.9041], ["O", 0.5305, 0.0451, 0.7624], ["O", 0.1689, 0.1949, 0.9092], ["O", 0.2987, 0.0101, 0.7834], ["O", 0.9104, 0.1586, 0.79], ["O", 0.8697, 0.5613, 0.793], ["O", 0.1707, 0.2215, 0.7708], ["O", 0.962, 0.2082, 0.7276], ["Zn", 0.51, 0.848, 0.6744], ["O", 0.8426, 0.1759, 0.6547], ["Zr", 0.5619, 0.7421, 0.7404], ["Zr", 0.9932, 0.5659, 0.7523], ["O", 0.1506, 0.7331, 0.7214], ["O", 0.8347, 0.0271, 0.9122], ["O", 0.836, 0.6728, 0.6572]]}, "structure_after_r2scan": {"lattice_angstrom": [[9.228, 5.328, 0.0], [-9.228, 5.328, 0.0], [0.0, 0.0, 44.305]], "sites_fractional": [["Si", 0.0016, 0.4962, 0.6178], ["Si", 0.1668, 0.8307, 0.6195], ["Si", 0.0027, 0.9995, 0.619], ["Si", 0.1683, 0.3346, 0.6203], ["Si", 0.3354, 0.6657, 0.6173], ["Si", 0.3344, 0.1647, 0.6193], ["Si", 0.5037, 0.4992, 0.6203], ["Si", 0.6704, 0.8361, 0.6183], ["Si", 0.5015, 0.0012, 0.6182], ["Si", 0.6662, 0.3315, 0.6196], ["Si", 0.8345, 0.6671, 0.6195], ["Si", 0.8364, 0.1675, 0.6183], ["C", 0.1674, 0.6656, 0.6044], ["C", 0.3331, 0.9982, 0.605], ["C", 0.1689, 0.1669, 0.6055], ["C", 0.3369, 0.4996, 0.6052], ["C", 0.5022, 0.8345, 0.6045], ["C", 0.5005, 0.3318, 0.6051], ["C", 0.6682, 0.6669, 0.6052], ["C", 0.837, 0.0009, 0.6046], ["C", 0.6682, 0.167, 0.6046], ["C", 0.8339, 0.4992, 0.6057], ["C", 0.0013, 0.8321, 0.605], ["C", 0.0023, 0.3323, 0.604], ["Si", 0.1665, 0.6665, 0.5617], ["Si", 0.3329, 0.9996, 0.562], ["Si", 0.1671, 0.1669, 0.5624], ["Si", 0.334, 0.4995, 0.5622], ["Si", 0.5005, 0.8336, 0.5617], ["Si", 0.4997, 0.3329, 0.5622], ["Si", 0.6666, 0.6664, 0.5622], ["Si", 0.8343, 0.0003, 0.5619], ["Si", 0.6668, 0.1669, 0.5619], ["Si", 0.833, 0.4997, 0.5623], ["Si", 0.0001, 0.8329, 0.5621], ["Si", 0.0006, 0.333, 0.5617], ["C", 0.1667, 0.5, 0.5476], ["C", 0.3333, 0.8333, 0.5476], ["C", 0.1667, 1.0, 0.5476], ["C", 0.3333, 0.3333, 0.5476], ["C", 0.5, 0.6667, 0.5476], ["C", 0.5, 0.1667, 0.5476], ["C", 0.6667, 0.5, 0.5476], ["C", 0.8333, 0.8333, 0.5476], ["C", 0.6667, 1.0, 0.5476], ["C", 0.8333, 0.3333, 0.5476], ["C", 0.0, 0.6667, 0.5476], ["C", 0.0, 0.1667, 0.5476], ["Si", 0.1667, 0.5, 0.5049], ["Si", 0.3333, 0.8333, 0.5049], ["Si", 0.1667, 1.0, 0.5049], ["Si", 0.3333, 0.3333, 0.5049], ["Si", 0.5, 0.6667, 0.5049], ["Si", 0.5, 0.1667, 0.5049], ["Si", 0.6667, 0.5, 0.5049], ["Si", 0.8333, 0.8333, 0.5049], ["Si", 0.6667, 1.0, 0.5049], ["Si", 0.8333, 0.3333, 0.5049], ["Si", 0.0, 0.6667, 0.5049], ["Si", 0.0, 0.1667, 0.5049], ["C", 0.1667, 0.6667, 0.4906], ["C", 0.3333, 0.0, 0.4906], ["C", 0.1667, 0.1667, 0.4906], ["C", 0.3333, 0.5, 0.4906], ["C", 0.5, 0.8333, 0.4906], ["C", 0.5, 0.3333, 0.4906], ["C", 0.6667, 0.6667, 0.4906], ["C", 0.8333, 0.0, 0.4906], ["C", 0.6667, 0.1667, 0.4906], ["C", 0.8333, 0.5, 0.4906], ["C", 0.0, 0.8333, 0.4906], ["C", 0.0, 0.3333, 0.4906], ["Si", 0.1667, 0.6667, 0.448], ["Si", 0.3333, 0.0, 0.448], ["Si", 0.1667, 0.1667, 0.448], ["Si", 0.3333, 0.5, 0.448], ["Si", 0.5, 0.8333, 0.448], ["Si", 0.5, 0.3333, 0.448], ["Si", 0.6667, 0.6667, 0.448], ["Si", 0.8333, 0.0, 0.448], ["Si", 0.6667, 0.1667, 0.448], ["Si", 0.8333, 0.5, 0.448], ["Si", 0.0, 0.8333, 0.448], ["Si", 0.0, 0.3333, 0.448], ["C", 1.0, 0.5, 0.434], ["C", 0.1667, 0.8333, 0.434], ["C", 0.0, 0.0, 0.434], ["C", 0.1667, 0.3333, 0.434], ["C", 0.3333, 0.6667, 0.434], ["C", 0.3333, 0.1667, 0.434], ["C", 0.5, 0.5, 0.434], ["C", 0.6667, 0.8333, 0.434], ["C", 0.5, 1.0, 0.434], ["C", 0.6667, 0.3333, 0.434], ["C", 0.8333, 0.6667, 0.434], ["C", 0.8333, 0.1667, 0.434], ["Si", 1.0, 0.5, 0.3912], ["Si", 0.1667, 0.8333, 0.3912], ["Si", 0.0, 0.0, 0.3912], ["Si", 0.1667, 0.3333, 0.3912], ["Si", 0.3333, 0.6667, 0.3912], ["Si", 0.3333, 0.1667, 0.3912], ["Si", 0.5, 0.5, 0.3912], ["Si", 0.6667, 0.8333, 0.3912], ["Si", 0.5, 1.0, 0.3912], ["Si", 0.6667, 0.3333, 0.3912], ["Si", 0.8333, 0.6667, 0.3912], ["Si", 0.8333, 0.1667, 0.3912], ["C", 0.1667, 0.6667, 0.377], ["C", 0.3333, 0.0, 0.377], ["C", 0.1667, 0.1667, 0.377], ["C", 0.3333, 0.5, 0.377], ["C", 0.5, 0.8333, 0.377], ["C", 0.5, 0.3333, 0.377], ["C", 0.6667, 0.6667, 0.377], ["C", 0.8333, 0.0, 0.377], ["C", 0.6667, 0.1667, 0.377], ["C", 0.8333, 0.5, 0.377], ["C", 0.0, 0.8333, 0.377], ["C", 0.0, 0.3333, 0.377], ["H", 0.1667, 0.6667, 0.3528], ["H", 0.3333, 0.0, 0.3528], ["H", 0.1667, 0.1667, 0.3528], ["H", 0.3333, 0.5, 0.3528], ["H", 0.5, 0.8333, 0.3528], ["H", 0.5, 0.3333, 0.3528], ["H", 0.6667, 0.6667, 0.3528], ["H", 0.8333, 0.0, 0.3528], ["H", 0.6667, 0.1667, 0.3528], ["H", 0.8333, 0.5, 0.3528], ["H", 0.0, 0.8333, 0.3528], ["H", 0.0, 0.3333, 0.3528], ["Si", 0.9972, 0.5017, 0.9992], ["Si", 0.164, 0.8325, 0.999], ["Si", 0.9982, 0.0005, 0.9999], ["Si", 0.1675, 0.3332, 0.9996], ["Si", 0.3301, 0.6664, 0.9983], ["Si", 0.3317, 0.1673, 0.0001], ["Si", 0.4975, 0.4997, 0.9998], ["Si", 0.6628, 0.8336, 0.0002], ["Si", 0.4981, 0.9989, 0.0001], ["Si", 0.6651, 0.3333, 1.0], ["Si", 0.83, 0.6677, 0.9993], ["Si", 0.8303, 0.1677, 0.9998], ["C", 0.1641, 0.6666, 0.0135], ["C", 0.3315, 0.9999, 0.0133], ["C", 0.1653, 0.1664, 0.0141], ["C", 0.3318, 0.5003, 0.0135], ["C", 0.497, 0.8328, 0.0139], ["C", 0.4986, 0.3337, 0.0138], ["C", 0.6637, 0.6669, 0.0137], ["C", 0.8313, 0.001, 0.0136], ["C", 0.6646, 0.1662, 0.0141], ["C", 0.8312, 0.5011, 0.0137], ["C", 0.9982, 0.8336, 0.0135], ["C", 0.9993, 0.3342, 0.0128], ["Si", 0.1661, 0.6665, 0.0563], ["Si", 0.3329, 0.9997, 0.0565], ["Si", 0.1665, 0.1665, 0.0568], ["Si", 0.333, 0.5001, 0.0564], ["Si", 0.4992, 0.833, 0.0566], ["Si", 0.4998, 0.3334, 0.0567], ["Si", 0.666, 0.6665, 0.0566], ["Si", 0.8328, 0.0002, 0.0566], ["Si", 0.6664, 0.1663, 0.0568], ["Si", 0.8331, 0.5005, 0.0565], ["Si", 0.9998, 0.8332, 0.0565], ["Si", 0.0, 0.3336, 0.0563], ["C", 0.1667, 0.5, 0.0709], ["C", 0.3333, 0.8333, 0.0709], ["C", 0.1667, 1.0, 0.0709], ["C", 0.3333, 0.3333, 0.0709], ["C", 0.5, 0.6667, 0.0709], ["C", 0.5, 0.1667, 0.0709], ["C", 0.6667, 0.5, 0.0709], ["C", 0.8333, 0.8333, 0.0709], ["C", 0.6667, 1.0, 0.0709], ["C", 0.8333, 0.3333, 0.0709], ["C", 0.0, 0.6667, 0.0709], ["C", 0.0, 0.1667, 0.0709], ["Si", 0.1667, 0.5, 0.1137], ["Si", 0.3333, 0.8333, 0.1137], ["Si", 0.1667, 1.0, 0.1137], ["Si", 0.3333, 0.3333, 0.1137], ["Si", 0.5, 0.6667, 0.1137], ["Si", 0.5, 0.1667, 0.1137], ["Si", 0.6667, 0.5, 0.1137], ["Si", 0.8333, 0.8333, 0.1137], ["Si", 0.6667, 1.0, 0.1137], ["Si", 0.8333, 0.3333, 0.1137], ["Si", 0.0, 0.6667, 0.1137], ["Si", 0.0, 0.1667, 0.1137], ["C", 0.1667, 0.6667, 0.1279], ["C", 0.3333, 0.0, 0.1279], ["C", 0.1667, 0.1667, 0.1279], ["C", 0.3333, 0.5, 0.1279], ["C", 0.5, 0.8333, 0.1279], ["C", 0.5, 0.3333, 0.1279], ["C", 0.6667, 0.6667, 0.1279], ["C", 0.8333, 0.0, 0.1279], ["C", 0.6667, 0.1667, 0.1279], ["C", 0.8333, 0.5, 0.1279], ["C", 0.0, 0.8333, 0.1279], ["C", 0.0, 0.3333, 0.1279], ["Si", 0.1667, 0.6667, 0.1705], ["Si", 0.3333, 0.0, 0.1705], ["Si", 0.1667, 0.1667, 0.1705], ["Si", 0.3333, 0.5, 0.1705], ["Si", 0.5, 0.8333, 0.1705], ["Si", 0.5, 0.3333, 0.1705], ["Si", 0.6667, 0.6667, 0.1705], ["Si", 0.8333, 0.0, 0.1705], ["Si", 0.6667, 0.1667, 0.1705], ["Si", 0.8333, 0.5, 0.1705], ["Si", 0.0, 0.8333, 0.1705], ["Si", 0.0, 0.3333, 0.1705], ["C", 1.0, 0.5, 0.1846], ["C", 0.1667, 0.8333, 0.1846], ["C", 0.0, 0.0, 0.1846], ["C", 0.1667, 0.3333, 0.1846], ["C", 0.3333, 0.6667, 0.1846], ["C", 0.3333, 0.1667, 0.1846], ["C", 0.5, 0.5, 0.1846], ["C", 0.6667, 0.8333, 0.1846], ["C", 0.5, 1.0, 0.1846], ["C", 0.6667, 0.3333, 0.1846], ["C", 0.8333, 0.6667, 0.1846], ["C", 0.8333, 0.1667, 0.1846], ["Si", 1.0, 0.5, 0.2273], ["Si", 0.1667, 0.8333, 0.2273], ["Si", 0.0, 0.0, 0.2273], ["Si", 0.1667, 0.3333, 0.2273], ["Si", 0.3333, 0.6667, 0.2273], ["Si", 0.3333, 0.1667, 0.2273], ["Si", 0.5, 0.5, 0.2273], ["Si", 0.6667, 0.8333, 0.2273], ["Si", 0.5, 1.0, 0.2273], ["Si", 0.6667, 0.3333, 0.2273], ["Si", 0.8333, 0.6667, 0.2273], ["Si", 0.8333, 0.1667, 0.2273], ["C", 0.1667, 0.6667, 0.2416], ["C", 0.3333, 0.0, 0.2416], ["C", 0.1667, 0.1667, 0.2416], ["C", 0.3333, 0.5, 0.2416], ["C", 0.5, 0.8333, 0.2416], ["C", 0.5, 0.3333, 0.2416], ["C", 0.6667, 0.6667, 0.2416], ["C", 0.8333, 0.0, 0.2416], ["C", 0.6667, 0.1667, 0.2416], ["C", 0.8333, 0.5, 0.2416], ["C", 0.0, 0.8333, 0.2416], ["C", 0.0, 0.3333, 0.2416], ["H", 0.1667, 0.6667, 0.2657], ["H", 0.3333, 0.0, 0.2657], ["H", 0.1667, 0.1667, 0.2657], ["H", 0.3333, 0.5, 0.2657], ["H", 0.5, 0.8333, 0.2657], ["H", 0.5, 0.3333, 0.2657], ["H", 0.6667, 0.6667, 0.2657], ["H", 0.8333, 0.0, 0.2657], ["H", 0.6667, 0.1667, 0.2657], ["H", 0.8333, 0.5, 0.2657], ["H", 0.0, 0.8333, 0.2657], ["H", 0.0, 0.3333, 0.2657], ["Zn", 0.3376, 0.3704, 0.6798], ["Zr", 0.7217, 0.1118, 0.7558], ["Zr", 0.1527, 0.4826, 0.8775], ["O", 0.2125, 0.2099, 0.7083], ["Zn", 0.178, 0.6714, 0.9398], ["O", 0.6538, 0.6867, 0.7057], ["Zr", 0.1616, 0.3499, 0.738], ["Zr", 0.6062, 0.2739, 0.8712], ["Zn", 0.8221, 0.8438, 0.6812], ["O", 0.378, 0.7223, 0.7682], ["O", 0.9973, 0.0045, 0.9627], ["O", 0.5853, 0.6097, 0.7724], ["O", 0.1707, 0.3419, 0.6567], ["O", 0.9443, 0.6759, 0.8471], ["O", 0.7977, 0.3064, 0.8517], ["O", 0.3472, 0.6255, 0.8567], ["Zr", 0.1603, 0.0218, 0.6897], ["O", 0.0617, 0.2457, 0.8459], ["O", 0.4952, 0.8328, 0.8216], ["O", 0.3256, 0.6667, 0.9621], ["O", 0.7693, 0.4594, 0.9007], ["O", 0.0056, 0.9903, 0.6563], ["O", 0.3352, 0.1547, 0.6572], ["O", 0.5389, 0.3432, 0.71], ["Zr", 0.7739, 0.6299, 0.8764], ["O", 0.1206, 0.6895, 0.7748], ["Zr", 0.4483, 0.9846, 0.8108], ["O", 0.6713, 0.1504, 0.8025], ["Zr", 0.5585, 0.774, 0.8622], ["O", 0.9774, 0.9235, 0.716], ["O", 0.0904, 0.5025, 0.8341], ["O", 0.3315, 0.0156, 0.7115], ["O", 0.1717, 0.3205, 0.9622], ["Zr", 0.1672, 0.6493, 0.6815], ["Zr", 0.2978, 0.839, 0.7461], ["O", 0.1608, 0.8316, 0.9616], ["Zn", 0.1552, 0.3026, 0.8056], ["O", 0.8194, 0.3289, 0.7555], ["Zr", 0.708, 0.5285, 0.6916], ["O", 0.7651, 0.9775, 0.8484], ["O", 0.6166, 0.4389, 0.8492], ["Zn", 0.9977, 0.8387, 0.9411], ["O", 0.9569, 0.7842, 0.9], ["Zn", 0.6796, 0.3299, 0.7875], ["O", 0.3366, 0.6754, 0.6547], ["O", 0.5204, 0.8697, 0.897], ["O", 0.4952, 0.318, 0.7829], ["Zn", 0.6583, 0.6695, 0.9414], ["O", 0.6569, 0.8344, 0.9628], ["O", 0.0772, 0.9604, 0.8469], ["Zn", 0.7853, 0.6705, 0.7758], ["Zn", 0.1121, 0.1225, 0.8689], ["Zn", 0.8768, 0.8843, 0.8305], ["O", 0.6366, 0.1618, 0.913], ["Zn", 0.0909, 0.8165, 0.8042], ["O", 0.6929, 0.7052, 0.8403], ["Zr", 0.9409, 0.003, 0.7545], ["O", 0.2787, 0.9593, 0.903], ["O", 0.0116, 0.4925, 0.655], ["O", 0.8283, 0.1708, 0.9617], ["O", 0.1342, 0.6436, 0.8967], ["O", 0.7195, 0.913, 0.7471], ["Zn", 0.5068, 0.4256, 0.7468], ["O", 0.9361, 0.8626, 0.7882], ["Zr", 0.6453, 0.9714, 0.9302], ["Zr", 0.5166, 0.1593, 0.6881], ["O", 0.5022, 0.0059, 0.6557], ["Zr", 0.4193, 0.0934, 0.931], ["O", 0.6364, 0.6782, 0.8988], ["Zr", 0.28, 0.6202, 0.8094], ["O", 0.3752, 0.4867, 0.7278], ["O", 0.3358, 0.173, 0.9625], ["O", 0.6693, 0.3285, 0.9632], ["Zr", 0.8235, 0.3624, 0.932], ["O", 0.6802, 0.1486, 0.7085], ["O", 0.2428, 0.8163, 0.8324], ["O", 0.3461, 0.4713, 0.8119], ["O", 0.094, 0.4644, 0.7117], ["O", 0.9825, 0.3319, 0.9102], ["O", 0.4609, 0.2752, 0.9071], ["O", 0.4709, 0.1128, 0.8454], ["O", 0.3992, 0.773, 0.711], ["Zr", 0.1357, 0.821, 0.8718], ["O", 0.8077, 0.6048, 0.7359], ["Zr", 0.9971, 0.1663, 0.9329], ["O", 0.139, 0.4353, 0.7758], ["Zn", 0.5364, 0.5012, 0.8153], ["O", 0.1643, 0.8215, 0.6572], ["O", 0.8541, 0.4581, 0.7012], ["Zr", 0.8929, 0.2952, 0.6915], ["O", 0.8251, 0.6771, 0.9622], ["O", 0.513, 0.4923, 0.6575], ["O", 0.5006, 0.0004, 0.9624], ["O", 0.9883, 0.5021, 0.9616], ["O", 0.4958, 0.4975, 0.9621], ["Zn", 0.9103, 0.4984, 0.8288], ["Zr", 0.8451, 0.1651, 0.8301], ["O", 0.6579, 0.3261, 0.6571], ["Zr", 0.3462, 0.3553, 0.9302], ["O", 0.6748, 0.8496, 0.6554], ["Zn", 0.313, 0.1564, 0.7747], ["O", 0.2974, 0.4629, 0.9035], ["O", 0.5055, 0.0049, 0.7607], ["O", 0.1603, 0.1722, 0.9097], ["O", 0.2736, 0.9686, 0.7824], ["O", 0.8829, 0.1134, 0.7877], ["O", 0.8354, 0.5275, 0.7915], ["O", 0.1484, 0.1782, 0.7695], ["O", 0.9418, 0.1822, 0.7272], ["Zn", 0.5122, 0.8409, 0.6746], ["O", 0.8414, 0.1759, 0.655], ["Zr", 0.5299, 0.7098, 0.7386], ["Zr", 0.9507, 0.5438, 0.7462], ["O", 0.1176, 0.7271, 0.7177], ["O", 0.8289, 0.0128, 0.912], ["O", 0.8287, 0.6684, 0.657]]}, "definitions": "The barrier for holes is the channel's valence edge less the insulator's, and that for electrons is the insulator's conduction edge less the channel's. By our own rule, the glass's valence edge passes over one filled level for every 20 anions, which in oxides usually puts it 0.2 to 0.7 eV under the highest, and with nitrogen can put it further. Its conduction edge passes over up to as many empty levels that are spread over fewer than ten atoms.", "run_times": ["r²SCAN and HSE06 on the channel's crystal (8 atoms): 8 s on 16 vCPUs (Intel Xeon).", "melt, quench and vibrations of the glass with PET-MAD, 6 runs (109 atoms): 2,096 to 2,521 s each on 4 vCPUs (AMD EPYC).", "r²SCAN relaxation of the glass in the DFT code, 6 runs (109 atoms): 171 to 1,187 s each on 16 vCPUs (AMD EPYC, Intel Xeon).", "levels of the glass in the DFT code, once with HSE06 and twice with dielectric-dependent PBE0, 6 runs (109 atoms): 314 to 492 s each on 16 vCPUs (AMD EPYC, Intel Xeon).", "melt and quench of the insulator on the channel with PET-MAD, 10 runs (284 atoms): 962 to 2,469 s each on 16 vCPUs (AMD EPYC).", "r²SCAN relaxation of the stack in the DFT code, 10 runs (380 atoms): 223 to 596 s each on 16 vCPUs (Intel Xeon)."]}